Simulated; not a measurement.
{"formula": "CoBr2", "space_group": "P-3m1", "property": "the elastic constants, and the bulk, shear and Young's moduli", "method": {"name": "small strains, starting from the crystal as relaxed in revPBE", "program": "our DFT code", "run_in": "revPBE", "as_run": ["Our DFT code strained the relaxed crystal, in revPBE."], "by_quantity": ["elastic constant C₁₁, elastic constant C₁₂, elastic constant C₁₃, elastic constant C₃₃, elastic constant C₄₄, elastic constant C₆₆: revPBE; from a calculation that gave no moduli"], "in_general": "The cell is strained slightly along each independent direction, its atoms are relaxed, and the elastic constants are read from the stresses, in the ground state's own method and magnetic order. The moduli are Hill's means for a dense polycrystal at 0 K. They say how a perfect crystal gives at first, and nothing of when it yields or breaks. Our DFT code, VASP or ABINIT gives the forces and stresses, and our own scripts fit the constants to them. Outside our DFT code they also relax the atoms, and they correct VASP's stress for its cutoff."}, "notes": ["Our DFT code strained the relaxed crystal, in revPBE."], "caution": "Some of these results are doubtful; see the notes after them.", "structure": {"cell": {"a": 3.821, "c": 8.459}, "sites": [["Co", "1a", 0, 0, 0], ["Br", "2d", "1/3", "2/3", 0.1671]], "relaxed_in": "revPBE", "starting_structure": "a calculated one from the Materials Project"}, "values": {"bulk_modulus_in_GPa": null, "shear_modulus_in_GPa": null, "Young's_modulus_in_GPa": null}, "notes_on_the_results": {"notes": ["Elastic constants in GPa (atoms relaxed under strains of about 1%, x along a and y in the plane of a and b, averaged over magnetic domains): C₁₁ = 40.4, C₁₂ = 14.0, C₁₃ = 0.1, C₃₃ = 0.3, C₄₄ = 0.0, C₁₄ = 0.0.", "No moduli are given, since the strain ε₃ costs too little to tell whether the crystal is mechanically stable."], "on_the_method": {"caveats": ["Its layers, chains or molecules are all but unbound in this functional, so its volume probably depends on where the relaxation stopped."]}}, "run_times": {"this_calculation": ["Our DFT code, revPBE relaxation in a fixed cell for the elastic constants, 9 runs (12 atoms, 120 k-points, spin-polarised): from 29 s (1 step) to 4.2 min (7 steps) on 16 vCPUs (Intel Xeon), summing to 16 min."]}}